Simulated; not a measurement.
{"formula": "Sc2Nb4Ga3C3", "space_group": "C2/c", "property": "plasma frequency and Fermi velocity", "method": {"name": "r²SCAN", "program": "The DFT code and BoltzTraP2 26.3.1", "known_error": "In our tests on 28 metals, its plasma frequencies missed the measured ones by 13% in the median and were mostly too high, most of all in the magnets Fe and FeSn, at 1.7 and 2.6 times the measured."}, "notes": ["BoltzTraP2 interpolated the bands from 3383 irreducible k-points. The sums over the Fermi surface are at 300 K, without spin–orbit coupling. The plasma frequency is Drude's, unscreened. All electrons are taken to have one mean free path λ, which isn't calculated. Correlations that make electrons heavier are left out."], "values": {"plasma_frequency_eV": 2.34, "rms_fermi_velocity_1e5_m_per_s": 2.37, "resistivity_times_mean_free_path_1e-16_ohm_m2": 23.1, "lowest_plasma_frequency_eV": 2.04, "highest_plasma_frequency_eV": 2.64, "resistivity_times_mean_free_path_along_best_axis_1e-16_ohm_m2": 18.1, "resistivity_times_mean_free_path_along_worst_axis_1e-16_ohm_m2": 31.9}, "structure": {"cell": {"a": 9.571, "b": 5.518, "c": 14.131, "beta": 103.34}, "sites": [["Sc", "8f", 0.0452, 0.0801, 0.8988], ["Nb", "8f", 0.1118, 0.4082, 0.0835], ["Nb", "8f", 0.2258, 0.4202, 0.4165], ["Ga", "4e", 0, 0.4818, 0.25], ["Ga", "8f", 0.2172, 0.132, 0.2517], ["C", "4c", 0.25, 0.25, 0], ["C", "8f", 0.0844, 0.2531, 0.4999]], "relaxed_in": "r²SCAN", "starting_structure": "a calculated one from the Open Quantum Materials Database"}, "ground_state": {"method": "r²SCAN", "program": "dft", "energy_above_hull_meV_per_atom": 0, "magnetic_order": "none"}, "notes_on_the_results": {"notes": ["The plasma frequency is 2.64 eV at 5° from a, 2.32 along b and 2.04 at 5° from the normal to the ab plane, with a root mean square of 2.34. On their own k-mesh, these sums have 0.57 states per eV and atom at the Fermi level.", "The resistivity times λ is 18.1 × 10⁻¹⁶ Ω m² at 7° from a, 23.0 along b and 31.9 at 7° from the normal to the ab plane, with a harmonic mean of 23.1."]}, "run_times": {"this_property": ["r²SCAN single point with band energies, 13 runs (24 atoms, 144 k-points): from 31 s (bands at 64 k-points) to 3.2 min (bands at 846 k-points) on 16 vCPUs, summing to 18 min.", "BoltzTraP2, band interpolation and Boltzmann transport, 4 runs (24 atoms, 8 bands): from 2 s (64 irreducible k-points) to 6 s (1,214 irreducible k-points) on 4 vCPUs (Intel Xeon), summing to 14 s.", "BoltzTraP2, band interpolation and Boltzmann transport (24 atoms, 8 bands, 3,383 irreducible k-points): 37 s on 32 vCPUs (AMD EPYC).", "Together these used 5.0 vCPU-hours."]}}